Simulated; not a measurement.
{"formula": "OsSb2", "space_group": "Pnnm", "property": "relaxed structure and ground state", "method": {"name": "revPBE", "program": "dft", "in_general": "The crystal is relaxed with density functional theory in a plane-wave PAW code, using revPBE, a GGA functional, with spin. DFT starts from a learned potential's guess (PET-MAD or PET-OMat) where that lies near the starting structure, and from the starting structure too where the guess goes far. A few collinear magnetic orders are tried wherever a moment survives, and the relaxation keeps the starting symmetry unless such an order lowers it. All this is at 0 K, for perfectly ordered crystals, without zero-point energy, spin–orbit coupling, a Hubbard U or long-range dispersion forces."}, "values": {"volume_Å3_per_atom": 22.32, "density_g_per_cm3": 10.75, "formation_energy_eV_per_atom": 0.024, "band_gap_eV": 0.36, "least_direct_gap_eV": 0.76, "magnetic_order": "none"}, "structure": {"cell": {"a": 6.035, "b": 6.789, "c": 3.27}, "sites": [["Os", "2a", 0, 0, 0], ["Sb", "4g", 0.1818, 0.358, 0]], "relaxed_in": "revPBE", "starting_structure": "a measured one from the Crystallography Open Database", "before_relaxation": {"space_group": "Pnnm", "cell": {"a": 5.938, "b": 6.696, "c": 3.204}, "sites": [["Os", "2a", 0, 0, 0], ["Sb", "4g", 0.1804, 0.3589, 0]]}}, "measured": ["Measured at 298 K: a = 5.938 Å, b = 6.696 Å and c = 3.204 Å (Bugaris et al., Inorganic Chemistry, 2014; COD 4340967). The relaxed volume is 5.2% larger. In the measured cell, the relaxed fractional coordinates put every atom within 0.01 Å of its measured place."], "notes_on_the_results": {"notes": ["Relaxed OsSb₂: space group Pnnm, 6 atoms in the primitive cell, 22.32 Å³ per atom, 10.75 g/cm³", "Neighbours: Os has 6 Sb (2 at 2.67 and 4 at 2.70 Å) and 2 Os at 3.27 Å. Sb has 3 Os (1 at 2.67 and 2 at 2.70 Å) and 1 Sb at 2.92 Å.", "Formation energy: 0.024 eV per atom, from hcp Os (space group P6_3/mmc) and rhombohedral Sb (space group R-3m).", "Magnetism: no moments survive from a start with parallel spins.", "Band gap (revPBE): 0.36 eV, indirect, from the zone-boundary point k = (0.5, 0.5, 0.5) to a point near k = (0, 0, 0.26). The least direct gap is 0.76 eV, at a point near k = (0, 0.25, 0.27). Here k is in the reciprocal axes of the conventional cell."]}, "run_times": {"this_calculation": ["revPBE single point, 3 runs (6 atoms): from 7 s (320 k-points) to 8 s (288 k-points) on 4 vCPUs (Intel Xeon), summing to 23 s.", "revPBE relaxation (6 atoms, 144 k-points, 6 steps): 10 s on 4 vCPUs (Intel Xeon).", "revPBE single point with band energies, 3 runs (6 atoms, 168 k-points): from 6 s (bands at 47 k-points) to 8 s (bands at 178 k-points) on 4 vCPUs (Intel Xeon), summing to 20 s.", "Together these used 3.5 vCPU-minutes."]}}